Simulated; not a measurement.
{"subject": "Diffusion of one Ir adatom on Ru(0001) under 1.5% of biaxial tension", "series": ["Adatoms on Ru(0001) under 1.5% of biaxial tension, in which the adatom changes", "Ir adatoms on Ru(0001), under strain, in which the biaxial strain changes"], "substrate": "The cell has Ru₆₄ and one adatom, in 10.95 × 10.95 Å at 60°, and is 21.9 Å high. It was cut from the hcp crystal (a = 2.697 Å in r²SCAN+rVV10, and r²SCAN+rVV10's c/a of 1.577), with close-packed rows along x, and its lowest 32 atoms are held. The clean slab was relaxed in each semilocal method, also from one random shake, which found nothing lower by over 0.02 eV. No other reconstruction was tried, whatever the real face does.", "method": {"r²SCAN+rVV10": "Plane-wave PAW in the DFT code, with a cutoff of 570 eV (the middle of a smooth one), 3 × 3 k-points centred on Γ, Gaussian smearing of 0.15 eV extrapolated to zero, and a dipole correction. Spin is collinear, with a free moment. Each site and saddle is converged to 0.03 eV/Å on DFT's own forces, and each saddle's DFT curvature along its path is negative or nearly zero, unless a doubt says otherwise. Forces had an SCF tolerance of 1e-6 eV an atom, which is looser than the default. Each energy had the default, and the program's search for lower electronic states.", "PBEsol": "Converged in the same way at its own lattice constant (-0.2%), with a cutoff of 420 eV. Its points began at r²SCAN+rVV10's, and it had no search of its own for other sites or paths.", "RPBE": "Converged in the same way at its own lattice constant (+1.4%), with a cutoff of 420 eV. Its points began at r²SCAN+rVV10's, and it had no search of its own for other sites or paths.", "search": "The learned potential PET-MAD-S v1.6.0 and then PET-OMAD-S v1.0.0, corrected to this case's 17 r²SCAN+rVV10 points, proposed the structures. From 6 unlike places it found 2 sites and traced 2 paths between sites, and 1 exchange with one surface atom, of which DFT followed the lowest if it came within about 0.6 eV of the hops. Every energy here is DFT's, but which sites a saddle joins, and the stability of each point in other directions, rest on that corrected potential. An exchange that DFT didn't follow can still end far below the adatom's lowest site.", "left_out": "The energies have no zero-point or thermal part, and no spin–orbit coupling. The cell is neutral, and the surface has no defects but those named."}, "known_errors": ["No measurement on a strained, capped, alloyed or partly covered metal was compared. Against 87 measured barriers on flat faces, mostly of metals, r²SCAN+rVV10's median error is 26% (0.08 eV), more often too high than too low, which misses our mark of 20%. Between cases that share an adatom or a substrate and differ by over 0.1 eV, it has the right order in 169 of 186 pairs, with a mean error of 47% of the mean difference. The measurements have errors too, and those of different laboratories sometimes differ severalfold. On the 67 that all three have, the median errors are 25% in r²SCAN+rVV10, 26% in PBEsol and 19% in RPBE.", "Against 26 measured adsorption energies of metal atoms, nearly all on metals, r²SCAN+rVV10's median error is 26% (0.53 eV; always guessing the measured median gives 15%), and it binds too strongly in 21. That misses our mark of 10%.", "A harder search from other starts, begun on another potential, was made for 24 random cases of this sort. It changed none of 31 barriers by over 0.03 eV, and 2 more had a value in only one of the searches. Rearranged structures are only met by chance, and it met one over 0.1 eV below the usual search's lowest in 1 of those cases. In one its lowest site was 1.6 eV (20%) higher.", "In 15 random cases on flat metals, two more layers with a finer k-mesh and more vacuum changed barriers by a mean of 0.01 eV (2% of their mean size) and at most 0.03 eV, and adsorption energies by a mean of 0.04 eV (1% or less of their mean size) and at most 0.14 eV. In 1 case the larger cell gave no barrier. In one more the two cells' lowest sites were unlike structures, 2.8 eV apart.", "In 11 random cases on flat metals, a wider cell changed barriers by a mean of 0.01 eV (3% of their mean size) and at most 0.07 eV, and adsorption energies by a mean of 0.04 eV (1% of their mean size) and at most 0.11 eV. In one more the two cells' lowest sites were unlike structures, 1.1 eV apart."], "meanings": "An adsorption energy is from the clean slab and the free atom, and is negative where the atom binds. A barrier for hopping is the highest saddle on the lowest route that was found from the adatom's lowest site to a copy of it, less that site's energy. A structure counts as rearranged, and not as a site, if an atom of the slab has left its place, or if the adatom lies over 2 Å below where it would touch the slab from above (by covalent radii).", "energies_eV": {"barrier for hopping, in the easiest direction": {"r²SCAN+rVV10": 0.609, "PBEsol": 0.64, "RPBE": 0.591}, "adsorption energy": {"r²SCAN+rVV10": -6.327, "PBEsol": -7.054, "RPBE": -5.586}}, "agreement_between_methods": ["The barrier for hopping spans 0.049 eV among these 3 methods, or 8% of their mean size.", "The adsorption energy spans 1.468 eV among these 3 methods, or 23% of their mean size.", "They agree on the sign of each energy that more than one of them gives."], "rates_per_second": {"about": "At 25, 100, 250 and 400 °C, for crossing one copy of that saddle from the site that its barrier counts from, by transition-state theory with no tunnelling or recrossing. Every method takes r²SCAN+rVV10's prefactors, which treat the adatom alone, on a held slab, as a quantum harmonic oscillator. The prefactors haven't been checked against measurements, and an error of 0.1 eV in a barrier changes a rate 49-fold at 25 °C and 5.6-fold at 400 °C.", "hopping, in the easiest direction": {"prefactor": "2.7e12, 2.7e12, 2.7e12, 2.7e12 (from vibrations of 2.9, 2.9 and 4.6 THz at the site, and 3.2 and 4.5 THz across the saddle)", "r²SCAN+rVV10": "1.4e2, 1.6e4, 3.7e6, 7.5e7", "PBEsol": "4.2e1, 6.2e3, 1.9e6, 4.4e7", "RPBE": "2.8e2, 2.9e4, 5.5e6, 1.0e8", "fastest_over_slowest": "6.7, 4.6, 3, 2.3"}}, "routes_in_r²SCAN+rVV10": {"barrier for hopping, in the easiest direction": "Routes of this height span the whole plane. On the corrected potential one of them has 2 moves, of 1.6 and 1.6 Å, and advances by (-1.4, 2.4) Å."}, "sites_and_saddles_in_r²SCAN+rVV10": {"lowest site": {"place": "an hcp hollow (above an atom of the second layer)", "nearest_neighbours_A": "3 Ru at 2.40", "height_over_the_clean_slab's_outermost_atom_A": 1.69, "most_displaced_atom_of_the_slab": "Ru, by 0.20 Å", "adatom's_Bader_charge_e": -0.36, "adatom's_Hirshfeld_moment_muB": 0.0, "change_in_the_work_function_eV": -0.23, "atoms_around_the_adatom_A": "Ir 0.00 0.00 0.00; Ru 0.00 1.77 -1.62; Ru -1.53 -0.89 -1.62; Ru 1.53 -0.89 -1.62; Ru -2.75 1.59 -1.69; Ru 0.00 -3.18 -1.69; Ru 2.76 1.59 -1.69; Ru 0.00 0.00 -3.72"}, "saddle of the hop": {"energy_over_the_lowest_site_eV": 0.609, "place": "0.2 Å from a bridge", "nearest_neighbours_A": "2 Ru at 2.36, 1 Ru at 2.75", "height_over_the_clean_slab's_outermost_atom_A": 1.79, "most_displaced_atom_of_the_slab": "Ru, by 0.22 Å", "adatom's_Bader_charge_e": -0.36, "adatom's_Hirshfeld_moment_muB": 0.96, "cell's_moment_muB": 3.23, "change_in_the_work_function_eV": -0.21, "adatom's_rough_share_of_the_motion_along_the_path": 0.8, "atoms_around_the_adatom_A": "Ir 0.00 0.00 0.00; Ru -0.97 1.26 -1.73; Ru 0.60 -1.47 -1.74; Ru 1.87 1.08 -1.69; Ru -2.28 -1.31 -1.75; Ru 3.23 -1.32 -1.78; Ru 0.48 3.46 -1.78; Ru -0.88 -0.51 -3.81; Ru -0.89 -3.69 -1.80"}, "other site 1": {"energy_over_the_lowest_site_eV": 0.336, "place": "an fcc hollow (above no atom of the second layer)", "nearest_neighbours_A": "3 Ru at 2.37", "height_over_the_clean_slab's_outermost_atom_A": 1.63, "most_displaced_atom_of_the_slab": "Ru, by 0.27 Å", "adatom's_Bader_charge_e": -0.36, "adatom's_Hirshfeld_moment_muB": 0.0, "change_in_the_work_function_eV": -0.15, "atoms_around_the_adatom_A": "Ir 0.00 0.00 0.00; Ru -1.58 0.91 -1.52; Ru 0.00 -1.82 -1.52; Ru 1.58 0.91 -1.52; Ru 0.00 3.19 -1.61; Ru 2.76 -1.59 -1.61; Ru -2.76 -1.59 -1.61; Ru 1.35 -0.78 -3.63; Ru 0.00 1.56 -3.63; Ru -1.35 -0.78 -3.63"}}, "clean_surface": {"work_function_eV": {"r²SCAN+rVV10": 5.08, "PBEsol": 5.12, "RPBE": 4.78}, "top_layer's_d_band_centre_from_the_Fermi_level_eV": {"r²SCAN+rVV10": {"Ru": -1.52}}}, "free_atom": {"moment_muB": {"r²SCAN+rVV10": 3.0, "PBEsol": 3.0, "RPBE": 3.0}}, "run_times": ["r²SCAN+rVV10 relaxation of a bulk metal in the DFT code (2 atoms): 12 s on 8 vCPUs (AMD EPYC).", "r²SCAN+rVV10 relaxation of a clean slab (64 atoms): 827 s on 16 vCPUs (AMD EPYC).", "search for sites and paths on the learned potential PET-MAD-S v1.6.0 (65 atoms): 150 s on 8 vCPUs (AMD EPYC).", "r²SCAN+rVV10 single points that steer the search in the DFT code, 2 runs (65 atoms): 493 to 520 s each on 16 vCPUs (AMD EPYC, Intel Xeon).", "search for sites and paths on the learned potential PET-OMAD-S v1.0.0, corrected to the DFT points so far, 3 runs (65 atoms): 78 to 132 s each on 8 vCPUs (Intel Xeon).", "r²SCAN+rVV10 points that settle a minimum, and its search for lower states, in the DFT code, 2 runs (65 atoms): 1,475 to 2,394 s each on 16 vCPUs (AMD EPYC).", "r²SCAN+rVV10 points that settle a saddle, and its search for lower states, in the DFT code (65 atoms): 3,195 s on 16 vCPUs (Intel Xeon 6975P-C).", "r²SCAN+rVV10 single point of a clean slab, with the search for lower states, in the DFT code (64 atoms): 4,413 s on 16 vCPUs (Intel Xeon).", "r²SCAN+rVV10 states of a free atom in the DFT code (1 atoms): 242 s on 8 vCPUs (AMD EPYC).", "r²SCAN+rVV10 single points for the adatom's vibrations in the DFT code, 2 runs (65 atoms): 466 to 2,251 s each on 16 vCPUs (AMD EPYC 9755, Intel Xeon).", "PBEsol relaxation of a bulk metal in the DFT code (2 atoms): 8 s on 8 vCPUs (AMD EPYC).", "PBEsol relaxation of a clean slab, 2 runs (64 atoms): 13 to 172 s each on 16 vCPUs (AMD EPYC).", "PBEsol single point of a clean slab, with the search for lower states, in the DFT code (64 atoms): 170 s on 16 vCPUs (AMD EPYC).", "PBEsol states of a free atom in the DFT code (1 atoms): 30 s on 8 vCPUs (AMD EPYC).", "PBEsol points that settle a minimum, and its search for lower states, in the DFT code (65 atoms): 483 s on 16 vCPUs (Intel Xeon).", "PBEsol points that settle a saddle, and its search for lower states, in the DFT code (65 atoms): 798 s on 16 vCPUs (Intel Xeon).", "RPBE relaxation of a bulk metal in the DFT code (2 atoms): 8 s on 8 vCPUs (AMD EPYC).", "RPBE relaxation of a clean slab, 2 runs (64 atoms): 19 to 198 s each on 16 vCPUs (AMD EPYC).", "RPBE single point of a clean slab, with the search for lower states, in the DFT code (64 atoms): 254 s on 16 vCPUs (AMD EPYC).", "RPBE states of a free atom in the DFT code (1 atoms): 49 s on 8 vCPUs (AMD EPYC).", "RPBE points that settle a minimum, and its search for lower states, in the DFT code (65 atoms): 697 s on 16 vCPUs (Intel Xeon).", "RPBE points that settle a saddle, and its search for lower states, in the DFT code (65 atoms): 961 s on 16 vCPUs (Intel Xeon)."]}